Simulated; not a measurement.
{"material": "amorphous Ta₅₃Nb₄₇ oxide", "family": "optical oxide films and glasses", "design": {"base": "Ta", "second": "Nb", "second_percent": 47, "third": null, "third_percent": 0, "fourth": null, "fourth_percent": 0}, "nominal_atomic_percent": {"Nb": 13.43, "O": 71.43, "Ta": 15.14}, "method": "One cell of this glass, which learned potentials quenched from the melt and DFT then relaxed. One cell's values scatter about the glass's. Springs kept the hot anions from pairing. So fast a quench leaves more disorder than a real glass has, and the composition may really crystallise or unmix. VASP then calculated the cells in r²SCAN+rVV10 at one k-point, without spin. A cell counts as relaxed if no force is over 0.15 eV/Å. A learned potential proposes how the ions follow a strain or a field, and directions in which it slides are pinned. That can leave one cell's modulus a fifth too high. The moduli are Voigt's averages, an upper bound. Neighbours are counted within 1.32 times the cation's usual distance to its three nearest anions, and their means are over the cations. The mean bond length averages each kind of bond's median. The formation energy is from the elements' crystals and molecules, whose runs had their own cutoff and k-meshes, with no correction. The electrons' responses are plain r²SCAN's. The spectrum is of independent electrons on a finer mesh, with the empty bands raised by HSE06's shift. Tauc's line is fitted where α is 30,000 to 200,000 per cm, and no gap is given where it ends well below the cells' lowest transitions. The index is at 633 nm, from ε∞ in a finite field, with that spectrum's dispersion.", "check_against_measurements": {"summary": "Against measurements on dense films and bulk glasses of oxides and oxynitrides, this method's mean error, and its root-mean-square error in a change, were: density 1% low and 5% (45 cases); Young's modulus 18% low and 21% (29 cases); index 1% high and 3% (34 cases); dielectric constant κ 3% low and 37% (76 cases); Tauc gap 13% low and 23% (31 cases, and 1 with no value). Over amorphous materials of all sorts, they were 1% high and 2% for 50 bond lengths, and 1% high and 13% for 53 coordination numbers. No formation energy or thermal conductivity was compared.", "properties": {"density": {"bar": "met", "least_change_taken_as_resolved": "12%"}, "Young's modulus": {"bar": "missed, with an error in a change of 21% (23% among films), against a bar of 11% and 64% for predicting no change", "least_change_taken_as_resolved": "26%"}, "refractive index": {"bar": "missed, with an error in a change of 4.1% among films, against a bar of 3.5% and 19% for predicting no change", "least_change_taken_as_resolved": "7%"}, "dielectric constant κ": {"bar": "missed, with an error in a change of 37% (45% among films), against a bar of 15% and 90% for predicting no change", "least_change_taken_as_resolved": "57%"}, "Tauc gap": {"bar": "missed, with an error in a change of 23%, against a bar of 9% and 39% for predicting no change", "least_change_taken_as_resolved": "26%"}, "mean bond length": {"bar": "missed, with an error in a change of 2.7% among films, against a bar of 2% and 22% for predicting no change", "least_change_taken_as_resolved": "4%"}, "mean coordination number": {"bar": "missed, with an error in a change of 13% (15% among films), against a bar of 10% and 69% for predicting no change", "least_change_taken_as_resolved": "17%"}}}, "atoms_in_the_cell": {"Nb": 13, "O": 70, "Ta": 15}, "density_g_per_cm3": 5.612, "youngs_modulus_gpa": 60.714, "mean_coordination": 5.393, "mean_bond_length_angstrom": 1.94, "formation_energy_ev_per_atom": -2.922, "static_dielectric_constant": 18.001, "refractive_index": 2.067, "tauc_gap_ev": 4.357, "bulk_modulus_gpa": 43.699, "shear_modulus_gpa": 23.933, "electronic_dielectric_constant": 4.072, "hse06_gap_between_levels_at_gamma_ev": 4.308, "failures": [], "structure_from_the_learned_potential": {"cubic_cell_side_angstrom": 11.405, "positions_angstrom": {"Nb": [[10.539, 3.163, 5.44], [9.683, 0.544, 10.082], [3.165, 4.846, 5.766], [4.194, 11.183, 0.469], [7.887, 2.384, 3.861], [4.097, 8.141, 10.381], [1.596, 1.407, 7.148], [2.725, 11.008, 3.264], [7.255, 9.346, 9.387], [10.713, 2.903, 1.362], [4.813, 1.509, 5.73], [8.951, 8.06, 5.219], [6.292, 8.353, 1.615]], "O": [[7.728, 6.509, 5.181], [4.904, 5.661, 4.787], [1.146, 2.383, 8.632], [3.231, 0.742, 1.709], [4.105, 0.775, 4.222], [7.306, 9.022, 7.368], [1.029, 2.486, 5.795], [4.946, 7.469, 0.455], [10.258, 9.172, 1.025], [4.793, 8.521, 5.711], [8.943, 10.319, 9.501], [10.091, 1.571, 8.615], [8.096, 7.478, 9.228], [9.518, 2.596, 2.921], [9.553, 9.87, 5.75], [1.717, 4.83, 6.931], [9.231, 0.361, 0.97], [6.452, 4.614, 6.786], [7.011, 5.6, 0.296], [9.718, 7.89, 3.625], [8.02, 1.424, 10.313], [11.344, 6.593, 1.981], [6.159, 2.71, 4.892], [10.697, 2.554, 10.861], [5.434, 7.575, 3.104], [5.327, 8.435, 9.092], [9.458, 6.572, 11.373], [2.824, 6.845, 10.021], [1.403, 7.198, 7.901], [0.724, 9.228, 5.581], [2.651, 6.666, 2.908], [8.575, 3.676, 5.196], [5.763, 2.473, 8.432], [7.338, 9.87, 2.198], [2.691, 6.89, 5.558], [10.241, 7.36, 6.44], [3.418, 0.887, 6.932], [0.225, 1.347, 1.76], [0.446, 0.004, 6.942], [6.122, 3.024, 11.215], [6.153, 0.315, 0.496], [11.257, 11.232, 10.943], [7.862, 7.363, 1.931], [4.036, 5.734, 7.491], [3.547, 4.217, 9.332], [4.118, 3.322, 6.405], [7.07, 4.381, 3.087], [6.961, 2.123, 2.115], [2.443, 4.41, 4.122], [6.95, 9.009, 11.175], [8.896, 3.75, 0.805], [3.333, 9.81, 10.805], [3.186, 9.301, 3.855], [1.428, 0.143, 4.369], [10.128, 1.291, 5.281], [6.371, 11.036, 9.225], [0.461, 6.491, 4.566], [9.259, 4.55, 9.394], [10.553, 3.841, 7.178], [1.507, 10.256, 1.899], [0.69, 4.801, 9.498], [6.393, 5.274, 9.327], [11.229, 4.185, 4.115], [10.586, 10.728, 3.305], [4.811, 9.876, 1.684], [7.812, 0.518, 3.748], [7.326, 9.136, 4.669], [0.613, 4.143, 1.659], [5.976, 0.099, 6.196], [4.289, 0.997, 10.393]], "Ta": [[5.196, 4.356, 8.297], [10.965, 10.908, 5.168], [6.106, 1.444, 9.984], [10.827, 3.422, 9.062], [7.122, 3.936, 1.131], [6.226, 9.611, 6.022], [7.577, 0.235, 1.803], [3.846, 7.545, 4.141], [11.206, 10.853, 1.441], [1.071, 5.503, 3.12], [6.695, 4.983, 5.013], [9.762, 7.5, 1.572], [2.254, 5.538, 8.718], [0.752, 7.497, 6.167], [8.138, 5.889, 10.111]]}}, "structure_relaxed_by_dft": {"cubic_cell_side_angstrom": 11.427, "positions_angstrom": {"Nb": [[10.536, 3.194, 5.443], [9.724, 0.557, 10.107], [3.173, 4.859, 5.768], [4.225, 11.21, 0.487], [7.895, 2.372, 3.884], [4.124, 8.141, 10.382], [1.588, 1.438, 7.129], [2.736, 11.032, 3.293], [7.3, 9.343, 9.401], [10.715, 2.908, 1.369], [4.839, 1.495, 5.767], [8.945, 8.1, 5.245], [6.312, 8.382, 1.632]], "O": [[7.723, 6.539, 5.189], [4.905, 5.677, 4.793], [1.144, 2.412, 8.61], [3.271, 0.742, 1.741], [4.129, 0.749, 4.26], [7.357, 8.991, 7.362], [0.998, 2.506, 5.769], [4.986, 7.507, 0.446], [10.296, 9.192, 1.041], [4.804, 8.541, 5.723], [8.972, 10.354, 9.538], [10.119, 1.585, 8.63], [8.123, 7.468, 9.26], [9.527, 2.645, 2.945], [9.544, 9.913, 5.753], [1.714, 4.811, 6.931], [9.278, 0.396, 0.945], [6.453, 4.614, 6.794], [6.997, 5.6, 0.301], [9.709, 7.927, 3.64], [8.042, 1.413, 10.308], [11.341, 6.594, 2.006], [6.182, 2.695, 4.911], [10.72, 2.564, 10.883], [5.434, 7.618, 3.111], [5.369, 8.455, 9.101], [9.461, 6.568, 11.424], [2.875, 6.826, 10.006], [1.402, 7.184, 7.908], [0.684, 9.276, 5.616], [2.659, 6.68, 2.94], [8.56, 3.706, 5.2], [5.777, 2.446, 8.425], [7.433, 9.878, 2.157], [2.699, 6.899, 5.593], [10.252, 7.393, 6.448], [3.413, 0.894, 6.919], [0.21, 1.362, 1.774], [0.394, 0.066, 6.938], [6.138, 2.995, 11.224], [6.19, 0.302, 0.474], [11.306, 11.261, 10.969], [7.865, 7.359, 1.94], [4.045, 5.728, 7.499], [3.548, 4.18, 9.327], [4.121, 3.318, 6.399], [7.073, 4.369, 3.109], [6.987, 2.113, 2.126], [2.435, 4.408, 4.131], [6.975, 9.022, 11.179], [8.873, 3.739, 0.8], [3.385, 9.799, 10.878], [3.183, 9.317, 3.871], [1.422, 0.136, 4.392], [10.085, 1.322, 5.266], [6.41, 11.044, 9.221], [0.475, 6.556, 4.567], [9.274, 4.54, 9.422], [10.567, 3.849, 7.184], [1.517, 10.292, 1.914], [0.69, 4.806, 9.508], [6.407, 5.257, 9.343], [11.222, 4.263, 4.141], [10.598, 10.781, 3.308], [4.881, 9.922, 1.716], [7.829, 0.502, 3.729], [7.31, 9.175, 4.665], [0.589, 4.146, 1.685], [6.025, 0.111, 6.235], [4.308, 0.964, 10.411]], "Ta": [[5.206, 4.337, 8.309], [10.961, 10.96, 5.173], [6.134, 1.419, 9.991], [10.838, 3.431, 9.08], [7.097, 3.931, 1.141], [6.243, 9.632, 6.057], [7.619, 0.234, 1.781], [3.861, 7.561, 4.179], [11.235, 10.88, 1.444], [1.068, 5.522, 3.137], [6.714, 4.994, 5.023], [9.772, 7.525, 1.598], [2.266, 5.526, 8.713], [0.743, 7.533, 6.181], [8.153, 5.881, 10.161]]}}, "run_times": ["melt and quench on the learned potential PET-MAD-S 1.6, 6 runs (98 atoms): 6,275 to 8,030 s each on 4 vCPUs (AMD EPYC).", "r²SCAN+rVV10 relaxation in VASP, 6 runs (98 atoms): 383 to 1,455 s each on 16 vCPUs (AMD EPYC, Intel Xeon).", "r²SCAN response to a field in VASP, 4 runs (98 atoms): 1,919 to 2,686 s each on 16 vCPUs (AMD EPYC, Intel Xeon).", "r²SCAN+rVV10 force constants in VASP, 4 runs (98 atoms): 536 to 1,220 s each on 16 vCPUs (AMD EPYC, Intel Xeon).", "r²SCAN+rVV10 elastic constants in VASP, 6 runs (98 atoms): 798 to 1,574 s each on 16 vCPUs (AMD EPYC, Intel Xeon).", "HSE06 levels in VASP, 4 runs (98 atoms): 212 to 529 s each on 16 vCPUs (AMD EPYC, Intel Xeon).", "r²SCAN optical spectrum in VASP, 4 runs (98 atoms): 709 to 977 s each on 16 vCPUs (AMD EPYC).", "r²SCAN response to a field in VASP (again, by damped steps, as the Born charges had missed their sum rule) (98 atoms): 2,412 s on 16 vCPUs (Intel Xeon)."]}